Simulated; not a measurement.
{"material": "amorphous SiO₂/largely crystalline HfO₂ with an oxide layer of 50% Ge and 50% Lu, at 10.9×10¹⁴ cations/cm²", "family": "thinner and thicker dipole layers between amorphous silica and largely crystalline hafnia", "design": {"dopant": "Ge", "codopant": "Lu", "share": 50, "cations": 12}, "added_cations_1e14_per_cm2": {"Ge": 5.44, "Lu": 5.44}, "method": "Learned potentials made this structure. NEP89 quenched the two films, and PET-MAD relaxed them, and then, with every mass set to 25 u, melted the middle of the stack at 5000 K, held it at 3200 K for 4.5 ps, cooled it to 1400 K in 9 ps and then to 100 K, and relaxed it. r²SCAN at 500 eV (PAW, Γ point, dipole correction) then relaxed it for up to 12 steps, towards 0.12 eV/Å. Atoms tagged 0 stayed where the potentials put them, and those tagged 2 moved as one body. The undoped stacks' and crystalline oxides' values were calculated beforehand in the DFT code, with the same PAW files. A threshold shift is the vacuum step of a blank, which is the same stack with a layer of HfO₂, less this stack's. The blank's layer has as many cations as this one. What HSE06 adds to the blank is taken from a blank with eight. No cell was tested for whether bonds still join the silica to the hafnia.", "check_against_measurements": "At this dose the method failed its check. With La, Al and Y, mean shifts from the blank were 0.37 V off, where predicting no shift gives 0.29, though the three came out in the measured order. From the stack with no layer, which wasn't the check's zero, they were 0.20 V off. The measured values were interpolated or scaled from other doses, and the other elements and quantities are unchecked at this one. No measured shift was compared for Ge. No measured shift was compared for Lu.", "limits": "There is no silicon channel, gate metal or fixed charge, and the layer was put at the interface by hand. The potentials have no explicit long-range electrostatics. PET-MAD's energies favour large dipoles more than r²SCAN's do, so it probably exaggerates differences between layers. The slab's free faces can set its gap. The melt's height is fixed by an assumed volume for each oxide, which the added thickness mostly repeats.", "note": "This is one small glass. Its step scatters from glass to glass by 0.6 to 1.2 V, depending on the layer, so only the mean of many is a prediction. A state's shares are as the DFT code divides it among the atoms, and another division would give other shares.", "zero_of_the_shifts": "The blank only adds HfO₂ to HfO₂, which should shift nothing, yet its vacuum step lies 0.41 ± 0.05 V from that of the stack with no layer, for an unknown cause. So the zero of these shifts is unsure by about that much, and those from the blank were mostly more negative than the measured ones. This layer's mean shift is negative from the blank and positive from the stack with no layer, so the calculation doesn't show which way it moves a threshold.", "threshold_shift_of_all_cells_V": {"mean": -0.181, "standard_error": 0.082, "cells": 127, "mean_from_the_stack_with_no_layer": 0.219}, "r2SCAN": {"vacuum_step_hafnia_less_silica_eV": -1.88, "slab_gap_eV": 3.59, "highest_filled_state_shares": {"Si": 0.03, "O": 0.93, "Hf": 0.0, "Ge": 0.0, "Lu": 0.03}, "lowest_empty_state_shares": {"Si": 0.02, "O": 0.58, "Hf": 0.14, "Ge": 0.22, "Lu": 0.04}, "threshold_shift_V": -0.681, "largest_force_left_eV_per_angstrom": 0.249, "dopants": {"Ge": {"effective_coordination_number": 4.19, "oxygen_bond_angstrom": 1.781, "share_of_its_oxygens_on_Si": 0.3, "share_of_its_oxygens_on_Hf": 0.52}, "Lu": {"effective_coordination_number": 4.89, "oxygen_bond_angstrom": 2.187, "share_of_its_oxygens_on_Si": 0.46, "share_of_its_oxygens_on_Hf": 0.43}}, "Si_O_Si_bridges": 39, "oxygens_on_one_Si": 18, "O_O_bonds": 0}, "structure_from_the_learned_potentials": {"cell_angstrom": [10.5, 10.5, 30.0], "elements": "Si O O O O O Si Si Si O O Si O O O O Si O Si O O Si Si O O O Si O O Si O O Si Si O Si O Si O O Si Si Si O O O O O Si O O O O O O O O O Si O O O Si O Si O Si O O O Si O Hf Hf Hf O O O O O O O O O O O O Hf Hf Hf O O Hf Hf Hf O Hf Hf O Hf Hf O O O O O Hf O O O Hf Hf O Hf O O O Hf O Hf O O O O O O O O Hf O O O O O O Hf Hf Hf O Hf O O O O Ge O O O O Lu O O O O O Ge Lu Lu O O Lu O Ge O O Lu Lu O Ge Ge O O O Ge O O O", "tags": "111000101110100101011000000101000111100011001001010100101011011010010101222211222112211111121122212121211122111121112212211112222212212122211122111111111111111111111111111111111", "positions_angstrom": [[10.322, 5.301, 10.911], [9.148, 5.346, 9.759], [4.266, 0.006, 12.489], [1.648, 9.165, 5.533], [3.771, 7.743, 5.155], [7.476, 1.032, 5.796], [1.919, 4.121, 14.253], [8.667, 5.42, 8.209], [9.616, 3.361, 15.015], [1.73, 0.838, 15.647], [5.098, 4.679, 13.574], [5.131, 8.196, 5.942], [7.562, 7.348, 11.921], [7.151, 5.95, 8.089], [3.136, 3.356, 7.098], [5.257, 7.971, 12.588], [9.757, 3.975, 6.187], [1.094, 6.306, 10.538], [4.71, 3.02, 7.07], [3.224, 1.807, 10.531], [2.542, 3.949, 9.329], [0.182, 9.459, 6.149], [2.316, 7.725, 5.851], [6.136, 0.165, 7.818], [9.752, 8.157, 5.812], [8.655, 4.036, 7.375], [6.038, 0.501, 6.258], [0.184, 0.658, 10.184], [9.465, 2.635, 5.381], [3.941, 3.046, 9.82], [4.958, 1.707, 6.132], [1.26, 6.576, 5.432], [10.224, 6.617, 5.996], [2.487, 6.943, 11.023], [2.747, 3.585, 12.909], [5.72, 0.641, 12.032], [9.732, 5.985, 12.288], [5.891, 5.716, 7.1], [1.317, 1.88, 8.4], [0.708, 3.971, 6.904], [6.553, 10.324, 9.376], [4.06, 4.552, 12.368], [0.189, 0.71, 8.558], [9.818, 6.382, 7.568], [8.864, 7.908, 14.109], [0.458, 9.828, 7.725], [9.933, 0.17, 5.433], [8.107, 10.352, 9.727], [9.016, 1.282, 6.149], [3.363, 5.938, 11.921], [6.062, 6.858, 5.926], [0.442, 0.789, 13.08], [9.345, 1.273, 7.77], [4.539, 5.926, 7.992], [3.428, 7.475, 9.812], [2.402, 7.455, 7.461], [6.062, 8.807, 10.034], [9.585, 5.311, 5.258], [0.373, 0.671, 14.701], [4.658, 3.921, 10.997], [4.741, 8.423, 7.513], [2.343, 8.31, 11.954], [9.101, 7.446, 12.546], [5.104, 2.772, 8.614], [6.471, 8.46, 11.559], [5.697, 9.625, 5.436], [1.774, 3.389, 7.969], [0.267, 3.787, 11.103], [5.662, 4.224, 6.5], [8.22, 3.786, 14.407], [3.788, 7.325, 8.268], [5.785, 0.843, 10.421], [4.348, 4.456, 24.405], [7.848, 9.709, 24.423], [6.098, 1.792, 23.308], [7.848, 0.677, 23.031], [5.53, 0.698, 18.159], [2.49, 6.785, 21.198], [6.1, 8.414, 24.793], [4.349, 3.203, 22.82], [7.852, 8.458, 22.838], [9.771, 1.737, 15.262], [5.976, 0.932, 20.984], [6.096, 5.604, 24.838], [6.095, 0.358, 24.844], [0.59, 4.092, 19.008], [9.055, 6.268, 18.35], [0.423, 5.404, 17.5], [4.264, 1.178, 19.74], [4.301, 4.71, 20.98], [4.414, 1.133, 15.435], [4.348, 0.676, 23.023], [2.778, 7.667, 19.356], [0.922, 5.248, 20.836], [4.348, 9.71, 24.42], [0.848, 0.677, 23.024], [0.848, 4.458, 24.411], [9.776, 8.043, 19.517], [4.35, 8.456, 22.837], [7.838, 0.23, 20.662], [7.847, 4.456, 24.409], [0.879, 6.652, 19.198], [2.598, 0.36, 24.841], [4.675, 3.075, 19.596], [7.484, 8.928, 19.666], [6.185, 6.85, 18.348], [2.6, 7.046, 23.318], [9.595, 3.164, 24.784], [9.467, 6.716, 21.097], [0.395, 1.136, 19.055], [4.469, 5.232, 17.422], [9.643, 2.753, 19.577], [9.601, 8.416, 24.794], [0.791, 0.245, 20.794], [9.592, 9.555, 20.811], [9.866, 4.106, 16.46], [7.849, 5.932, 23.025], [9.597, 1.795, 23.312], [4.5, 3.308, 16.937], [9.6, 7.047, 23.319], [2.6, 5.605, 24.838], [2.664, 1.022, 21.01], [4.003, 5.873, 19.28], [9.587, 1.514, 21.23], [2.453, 4.085, 21.039], [2.599, 3.165, 24.776], [0.844, 3.204, 22.827], [9.599, 0.36, 24.845], [2.598, 1.793, 23.307], [7.848, 3.204, 22.823], [2.487, 8.401, 17.39], [9.598, 5.605, 24.839], [0.85, 5.929, 23.024], [7.849, 7.216, 16.121], [0.848, 8.455, 22.837], [7.898, 5.063, 21.015], [0.848, 9.711, 24.419], [6.099, 7.047, 23.317], [6.097, 3.162, 24.778], [2.54, 7.178, 15.694], [8.1, 1.415, 19.11], [6.281, 6.802, 21.092], [4.35, 5.929, 23.02], [2.598, 8.417, 24.791], [6.047, 7.93, 19.774], [4.573, 6.62, 15.996], [9.748, 8.81, 17.589], [9.843, 8.61, 11.766], [4.496, 8.734, 19.684], [5.985, 7.718, 14.834], [6.906, 1.855, 16.228], [10.487, 9.678, 15.346], [0.369, 6.979, 16.014], [6.915, 9.918, 12.258], [2.181, 5.692, 14.414], [5.78, 0.511, 16.396], [6.285, 3.152, 14.511], [6.574, 2.754, 18.174], [1.309, 9.141, 19.631], [6.194, 1.839, 12.93], [9.205, 10.472, 11.505], [2.369, 3.343, 15.595], [3.711, 8.902, 12.827], [9.705, 4.146, 21.132], [0.366, 3.742, 14.013], [1.175, 10.197, 17.483], [1.41, 2.117, 11.461], [2.437, 5.638, 17.15], [9.537, 8.154, 15.811], [7.558, 6.142, 17.473], [6.226, 9.481, 15.782], [6.178, 4.269, 21.319], [3.568, 8.51, 14.513], [3.192, 2.001, 16.384], [2.916, 1.18, 17.953], [6.59, 4.755, 16.999], [7.995, 4.0, 19.253]]}, "structure_after_r2SCAN": {"cell_angstrom": [10.5, 10.5, 30.0], "elements": "Si O O O O O Si Si Si O O Si O O O O Si O Si O O Si Si O O O Si O O Si O O Si Si O Si O Si O O Si Si Si O O O O O Si O O O O O O O O O Si O O O Si O Si O Si O O O Si O Hf Hf Hf O O O O O O O O O O O O Hf Hf Hf O O Hf Hf Hf O Hf Hf O Hf Hf O O O O O Hf O O O Hf Hf O Hf O O O Hf O Hf O O O O O O O O Hf O O O O O O Hf Hf Hf O Hf O O O O Ge O O O O Lu O O O O O Ge Lu Lu O O Lu O Ge O O Lu Lu O Ge Ge O O O Ge O O O", "tags": "111000101110100101011000000101000111100011001001010100101011011010010101222211222112211111121122212121211122111121112212211112222212212122211122111111111111111111111111111111111", "positions_angstrom": [[10.255, 5.182, 10.853], [9.062, 5.264, 9.756], [4.003, -0.089, 12.342], [1.648, 9.165, 5.533], [3.771, 7.743, 5.155], [7.476, 1.032, 5.796], [1.799, 3.838, 14.154], [8.667, 5.42, 8.209], [9.482, 2.963, 14.562], [1.388, 0.723, 15.542], [5.082, 4.841, 13.494], [5.131, 8.196, 5.942], [7.282, 7.167, 11.927], [7.151, 5.95, 8.089], [3.136, 3.356, 7.098], [4.962, 7.865, 12.329], [9.757, 3.975, 6.187], [0.971, 6.205, 10.41], [4.71, 3.02, 7.07], [3.223, 1.849, 10.527], [2.544, 3.982, 9.309], [0.182, 9.459, 6.149], [2.316, 7.725, 5.851], [6.136, 0.165, 7.818], [9.752, 8.157, 5.812], [8.655, 4.036, 7.375], [6.038, 0.501, 6.258], [0.158, 0.598, 10.171], [9.465, 2.635, 5.381], [3.928, 3.083, 9.796], [4.958, 1.707, 6.132], [1.26, 6.576, 5.432], [10.224, 6.617, 5.996], [2.334, 6.855, 10.924], [2.837, 3.451, 12.93], [5.483, 0.529, 11.934], [9.611, 5.826, 12.233], [5.891, 5.716, 7.1], [1.317, 1.88, 8.4], [0.708, 3.971, 6.904], [6.499, 10.267, 9.339], [3.991, 4.565, 12.328], [0.189, 0.71, 8.558], [9.818, 6.382, 7.568], [8.766, 7.851, 13.881], [0.458, 9.828, 7.725], [9.933, 0.17, 5.433], [8.037, 10.379, 9.705], [9.016, 1.282, 6.149], [3.113, 5.869, 11.946], [6.062, 6.858, 5.926], [0.429, 0.414, 12.9], [9.345, 1.273, 7.77], [4.539, 5.926, 7.992], [3.396, 7.378, 9.816], [2.402, 7.455, 7.461], [6.053, 8.708, 9.9], [9.585, 5.311, 5.258], [0.187, 0.343, 14.493], [4.634, 3.997, 10.96], [4.741, 8.423, 7.513], [2.072, 8.246, 11.771], [8.898, 7.267, 12.358], [5.104, 2.772, 8.614], [6.288, 8.354, 11.455], [5.697, 9.625, 5.436], [1.774, 3.389, 7.969], [0.26, 3.686, 11.011], [5.662, 4.224, 6.5], [8.165, 3.453, 13.845], [3.788, 7.325, 8.268], [5.622, 0.723, 10.34], [3.94, 3.806, 24.044], [7.44, 9.058, 24.062], [5.689, 1.141, 22.947], [7.44, 0.026, 22.669], [5.21, 0.134, 17.754], [1.994, 6.302, 20.809], [5.691, 7.764, 24.431], [3.941, 2.553, 22.459], [7.443, 7.808, 22.476], [9.433, 1.34, 14.813], [5.599, 0.186, 20.684], [5.687, 4.953, 24.476], [5.686, -0.293, 24.483], [0.148, 3.644, 18.619], [8.727, 5.792, 17.917], [0.151, 4.99, 17.126], [3.93, 0.325, 19.414], [3.908, 3.821, 20.61], [3.993, 0.808, 15.217], [3.94, 0.025, 22.662], [2.376, 7.034, 18.956], [0.48, 4.774, 20.467], [3.939, 9.06, 24.058], [0.439, 0.027, 22.662], [0.439, 3.807, 24.049], [9.401, 7.58, 19.17], [3.942, 7.805, 22.475], [7.485, -0.318, 20.324], [7.438, 3.806, 24.047], [0.445, 6.192, 18.844], [2.19, -0.29, 24.48], [4.369, 2.24, 19.465], [7.13, 8.418, 19.245], [5.877, 6.274, 17.996], [2.191, 6.396, 22.956], [9.186, 2.514, 24.422], [9.082, 6.202, 20.724], [0.009, 0.693, 18.757], [4.203, 4.903, 17.159], [9.23, 2.279, 19.258], [9.193, 7.766, 24.432], [0.406, -0.282, 20.46], [9.208, 9.021, 20.516], [9.664, 3.741, 15.974], [7.44, 5.281, 22.664], [9.189, 1.144, 22.951], [4.176, 2.928, 16.958], [9.191, 6.397, 22.957], [2.191, 4.954, 24.477], [2.3, 0.389, 20.683], [3.79, 5.26, 19.092], [9.187, 0.979, 20.883], [1.958, 3.564, 20.693], [2.191, 2.514, 24.414], [0.435, 2.554, 22.465], [9.191, -0.291, 24.483], [2.19, 1.143, 22.945], [7.439, 2.554, 22.462], [2.188, 8.16, 17.131], [9.189, 4.954, 24.477], [0.441, 5.279, 22.663], [7.537, 6.803, 15.688], [0.44, 7.804, 22.475], [7.487, 4.648, 20.563], [0.44, 9.061, 24.058], [5.69, 6.396, 22.955], [5.688, 2.512, 24.416], [2.264, 7.002, 15.482], [7.686, 0.942, 18.817], [6.025, 6.347, 20.719], [3.941, 5.279, 22.658], [2.19, 7.766, 24.429], [5.692, 7.42, 19.403], [4.214, 6.346, 15.757], [9.313, 8.48, 17.293], [9.564, 8.37, 11.428], [4.128, 8.214, 19.297], [5.642, 7.22, 14.436], [6.524, 1.502, 15.882], [10.386, 9.365, 15.19], [0.077, 6.67, 15.819], [6.671, 9.801, 12.194], [1.792, 5.409, 14.356], [5.436, 0.097, 15.966], [6.227, 3.091, 14.333], [6.142, 2.223, 17.898], [0.907, 8.628, 19.298], [5.843, 1.76, 12.829], [9.14, 10.329, 11.434], [2.174, 3.207, 15.606], [3.45, 8.813, 12.645], [9.26, 3.645, 20.786], [0.386, 3.169, 13.694], [0.847, 9.846, 17.24], [1.375, 1.995, 11.442], [2.202, 5.557, 17.145], [9.275, 7.856, 15.58], [7.258, 5.686, 17.001], [5.867, 9.104, 15.261], [5.831, 3.82, 21.025], [3.222, 8.291, 14.277], [2.886, 1.679, 16.277], [2.594, 0.73, 17.773], [6.283, 4.319, 16.461], [7.579, 3.547, 18.839]]}, "run_times": ["melt and quench of 2 cells with the learned potential PET-MAD, 64 runs (177 atoms): 4,263 to 6,006 s each on 4 vCPUs (AMD EPYC).", "r²SCAN relaxation, 127 runs (177 atoms): 154 to 1,325 s each on 16 vCPUs (AMD EPYC, Intel Xeon).", "HSE06 single point, 4 runs (177 atoms): 616 to 988 s each on 16 vCPUs (AMD EPYC, Intel Xeon).", "r²SCAN relaxation (177 atoms): 655 s on 16 vCPUs (Intel Xeon)."]}